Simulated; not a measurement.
{"formula": "AgZn3GaS5", "space_group": "P1", "property": "surface energy and band edges", "of": {"face": "(0 1 2)", "terminations": ["ZnS, with AgS at 0.62 Å beneath it as cut", "ZnS, with Zn at 0.59 Å beneath it as cut"]}, "method": {"name": "r²SCAN on a slab", "program": "dft"}, "notes": ["The cut breaks 6.8 Zn–S (2.29 to 2.40 Å) and 2.3 Ag–S (2.55 to 2.56 Å) bonds per nm², for the two new faces together.", "The slab's two sides differ, so its energy and stress are their means, and any pair of numbers is in the order of the terminations.", "The slab is bare and stoichiometric. A learned potential (PET-OMat) chose its cut.", "The remaining notes are on the crystal's structure and ground state.", "r²SCAN puts Cu's and Ag's filled d levels too high, so such a compound's gap is typically 0.6 to 1.1 eV too narrow, and can close."], "caution": "Some of these results are doubtful; see the notes after them.", "structure": {"cell": {"a": 6.339, "b": 6.667, "c": 10.193, "alpha": 70.97, "beta": 90, "gamma": 89.96}, "sites": [["Ag", "1a", 0, 0, 0], ["Ag", "1a", 0.4981, 0.1329, 0.4015], ["Zn", "1a", 0.0056, 0.7866, 0.407], ["Zn", "1a", 0.0064, 0.4077, 0.1982], ["Zn", "1a", 0.497, 0.3434, 0.9973], ["Zn", "1a", 0.5087, 0.9243, 0.8072], ["Zn", "1a", 0.512, 0.5241, 0.6027], ["Zn", "1a", 1.0029, 0.596, 0.8029], ["Ga", "1a", 0.0052, 0.1915, 0.6002], ["Ga", "1a", 0.5057, 0.7268, 0.2027], ["S", "1a", 0.1007, 0.1283, 0.4016], ["S", "1a", 0.1356, 0.5154, 0.6051], ["S", "1a", 0.1349, 0.3567, 1.0011], ["S", "1a", 0.1393, 0.9303, 0.784], ["S", "1a", 0.1457, 0.7206, 0.2161], ["S", "1a", 0.6025, 0.9985, 0.0085], ["S", "1a", 0.6338, 0.6, 0.7976], ["S", "1a", 0.6369, 0.7737, 0.4], ["S", "1a", 0.6377, 0.4181, 0.1877], ["S", "1a", 0.6456, 0.1926, 0.6179]], "relaxed_in": "r²SCAN", "starting_structure": "a calculated one from the Materials Project", "slab": {"atoms": 100, "thickness_A": 23.1, "surface_cell": {"a": 6.34, "b": 13.89, "gamma": 90.0}}}, "values": {"mean_surface_energy_J_per_m2": null, "ionisation_energy_eV": null, "electron_affinity_eV": null}, "ground_state": {"method": "r²SCAN", "program": "dft", "energy_above_hull_meV_per_atom": 13, "magnetic_order": "none"}, "notes_on_the_results": {"notes": ["As cut, the slab has an electric field inside, from a polar cut or from charge that passes between its sides, and it wasn't relaxed. Another termination of this face needn't have one. Such a field tilts a slab's levels, and makes its energy depend on its thickness. So its figures are unreliable, and none is given as a value."], "on_the_method": {"known_error": "None applies, since it gives no value."}}, "run_times": {"this_property": ["The learned potential PET-OMat, first guess at the structure, which DFT may not use (20 atoms): 10 s on 4 vCPUs (AMD EPYC).", "The learned potential PET-OMat, screening and relaxations of candidate slabs, 6 runs (at most 128 atoms): from 86 s (1 face) to 9.2 min (19 faces) on 16 vCPUs, summing to 21 min.", "r²SCAN single point, 27 runs: from 15 s (20 atoms, 64 k-points) to 13 min (100 atoms, 36 k-points, cell with vacuum) on 16 vCPUs (AMD EPYC), summing to 81 min.", "r²SCAN single point, 4 runs (20 atoms): from 20 s (32 k-points) to 39 s (48 k-points) on 4 vCPUs, summing to 1.8 min.", "r²SCAN relaxation in a fixed cell, 2 runs (3 k-points, cell with vacuum, 5 steps): 58 s (80 atoms) and 99 s (120 atoms) on 16 vCPUs (AMD EPYC).", "r²SCAN single point with band energies (120 atoms, 8 k-points, bands at 11 k-points, cell with vacuum): 6.6 min on 16 vCPUs (AMD EPYC).", "r²SCAN single point with band energies, 2 runs (20 atoms, 24 k-points, bands at 1 k-point): 31 s each on 4 vCPUs (AMD EPYC).", "HSE06 single point (20 atoms, 24 k-points): 31 s on 16 vCPUs (AMD EPYC).", "HSE06 single point (80 atoms, 2 k-points, cell with vacuum): 26 min on 16 vCPUs (AMD EPYC).", "Together these used 37 vCPU-hours.", "These runs were for 11 cuts of its faces together."]}}